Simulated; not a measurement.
{"title": "Diffusion of Y through RuAl, by Al vacancies", "series": ["Guests in RuAl, on the Al site", "Y in intermetallic compounds, on a host atom's site"], "method": "Plane-wave PAW DFT in our DFT code, in a neutral periodic cell of the ideal crystal, of fixed size, at 0 K, with no zero-point energy or spin–orbit coupling. The learned potentials PET-MAD-S 1.6 and PET-OMat-S 1.0 proposed starting structures, and give none of the values. r²SCAN relaxed them with quicker settings: a 2×2×2 k-mesh, a smearing of 0.2 eV, coarser grids, larger cores for a host's late metals, and plane waves that fade out around 390 eV. r²SCAN's energies are single points at those structures, on a 5×5×5 mesh (interpolated from a coarser one) with that cutoff at 450 eV and a search for lower electronic and magnetic states, and are extrapolated from a smearing of 0.1 eV to none. PBEsol, RPBE and optB86b-vdW gave single points on the coarse mesh, with spin only where r²SCAN has moments and with those structures stretched to each one's own lattice, and take r²SCAN's correction for the mesh.", "search": "As the barrier was high, each potential led a search of its own. In the one that is kept, the potential found 11 forms and tried 54 paths between them. Over both, r²SCAN made 28 relaxations, screened the saddles that could matter by single points, and made 6 climbing-image elastic bands, from bent starts. No saddle's vibrations were calculated. The search allows one vacancy, within 5.4 Å of the guest, and at most one host atom on a wrong site, so it leaves out clusters of vacancies. This is diffusion through the perfect lattice, while in a real film grain boundaries are often much faster.", "definitions": "The migration barrier is the highest saddle of the lowest path found on which the guest can travel without end, over the defect's lowest form. The pair has to travel as a whole, so the vacancy must also get round the guest, or leave it and come back. A binding energy is positive where the two attract. The activation energies are the highest saddle over the lone guest on its site, with and without the cost of making the vacancy, and hold at low temperature while few guests are paired. But where a vacancy costs less than the binding energy, most guests on these sites are paired in equilibrium, so the one with equilibrium vacancies counts from the pair, and equals the migration barrier. Clusters aren't allowed for. A guest that prefers another sort of site has to pay that difference too. A removed host atom goes to a reservoir at either of two limits. Each is where the host meets that pure element (hexagonal close-packed Ru; face-centred cubic Al) or, if that comes first, where the other element's vacancies cost nothing. Each method has its own limits, which are named as in r²SCAN. These are outer bounds, which ignore antisites, the host's other compounds and any that the guest would form. A relaxation volume is by how much the defect would swell a free crystal, and directions are on the conventional cell's three axes.", "known_errors": "Against measurements, the main method's activation energies with equilibrium vacancies, taken at a pure element's chemical potential or midway between the two and not at these records' narrower limits, were 51% off on average (2.25 eV, and at worst 101% too high, for Mo in MoSi₂) for 10 cases in TiC, ZrC, NbC, NiAl, MoSi₂, TiSi₂, CoSi₂ and TiN, and 9 were too high. That misses our mark for the values. The other functionals erred alike. The cell's size and the search's limits explain a part. The rest, which wasn't tested, is probably that real samples are off stoichiometry, and diffuse by clusters of defects or along boundaries. So diffusion in a real film may be many decades faster. The barrier wasn't checked apart from the other terms. In tests, a final mesh 1.6 times as dense moved 9 barriers by 0.01 eV on average (0.4% of their size, and 0.03 eV at most), and 21 vacancies' formation energies by 0.03 eV on average (1.4% of their size, and 0.13 eV at most). Cells of twice the size moved 14 barriers by 0.09 eV on average (3.0% of their size, and 0.39 eV at most), and 12 vacancies' formation energies by 0.07 eV on average (2.3% of their size, and 0.29 eV at most). VASP in our DFT code's place moved 7 barriers by 0.01 eV on average (0.3% of their size, and 0.02 eV at most), and 4 vacancies' formation energies by 0.01 eV on average (0.3% of their size, and 0.02 eV at most). The search can miss a lower path or form. Of 53 routes that a test searched again, twice as hard and with other potentials, 4 ended with a saddle or a resting form over 0.1 eV lower, and 2 with one that much higher, by up to 23% of the barrier. Binding energies are less sure in proportion. The denser mesh moved 7 of them by 0.03 eV on average (9% of their size, and 0.06 eV at most), and the larger cells moved 10 by 0.04 eV (10%, and 0.14 eV at most).", "doubts": ["Some of these results are doubtful; see the notes after them."], "host": {"name": "RuAl", "structure": "CsCl type", "space_group": "Pm-3m (221)", "r²SCAN lattice constants, Å": [2.983, 2.983, 2.983], "r²SCAN bulk modulus, GPa": 220, "supercell": "108 sites, at least 12.66 Å from their images", "formation energy, eV per atom": {"r²SCAN": -0.71, "PBEsol": -0.63, "RPBE": -0.63, "optB86b-vdW": -0.63}, "r²SCAN mean Bader charges, e": {"Ru": -2.12, "Al": 2.12}, "r²SCAN chemical potentials, in eV from the pure elements'": {"Ru-rich": {"Ru": 0.0, "Al": -1.42}, "Al-rich": {"Ru": -1.42, "Al": 0.0}}}, "values": {"migration barrier, eV": {"r²SCAN": 3.67, "PBEsol": 3.58, "RPBE": 3.24, "optB86b-vdW": 3.32}, "vacancy's formation energy, eV": {"against pure Al": {"r²SCAN": 3.77, "PBEsol": 3.79, "RPBE": 3.54, "optB86b-vdW": 3.7}, "Ru-rich": {"r²SCAN": 2.35, "PBEsol": 2.54, "RPBE": 2.27, "optB86b-vdW": 2.45}, "Al-rich": {"r²SCAN": 3.77, "PBEsol": 3.79, "RPBE": 3.54, "optB86b-vdW": 3.7}}, "activation energy with equilibrium vacancies, eV": {"Ru-rich": {"r²SCAN": 5.45, "PBEsol": 5.55, "RPBE": 4.95, "optB86b-vdW": 5.23}, "Al-rich": {"r²SCAN": 6.88, "PBEsol": 6.8, "RPBE": 6.22, "optB86b-vdW": 6.49}}, "the lone vacancy": "It rebuilds itself, which gains 0.94 eV in r²SCAN with the quicker settings. Empty or shared site: Ru. An atom of Ru stands on a site of Al.", "binding energy of the lowest pair, eV": {"r²SCAN": 0.56, "PBEsol": 0.57, "RPBE": 0.55, "optB86b-vdW": 0.53}, "activation energy at a fixed concentration of vacancies, eV": {"r²SCAN": 3.11, "PBEsol": 3.0, "RPBE": 2.68, "optB86b-vdW": 2.78}, "the path's highest hop that moves the guest": {"in which": "the guest moves 2.61 Å", "its top over the lowest pair, eV": {"r²SCAN": 2.61, "PBEsol": 2.57, "RPBE": 2.33, "optB86b-vdW": 2.45}}, "directions": "That barrier is for travel in all three dimensions.", "agreement": "r²SCAN, PBEsol, RPBE and optB86b-vdW put the migration barrier from 3.24 to 3.67 eV, a spread of 12% of r²SCAN's value."}, "rates": {"about": "Each is log₁₀ of a rate in s⁻¹, as ν exp(−E/kT) with that functional's energy. ν is 6.8 THz, the frequency in a sine-shaped well of the limiting hop's r²SCAN height, length and mass. That leaves out the entropy and the number of equivalent hops, which can add two or more decades, and an error of 0.1 eV is 0.75 decades at 400 °C.", "one pair's passages over the highest saddle": {"100 °C": {"r²SCAN": -36.8, "PBEsol": -35.5, "RPBE": -30.9, "optB86b-vdW": -32.0}, "400 °C": {"r²SCAN": -14.7, "PBEsol": -13.9, "RPBE": -11.4, "optB86b-vdW": -12.0}, "800 °C": {"r²SCAN": -4.4, "PBEsol": -4.0, "RPBE": -2.4, "optB86b-vdW": -2.8}}}, "the lowest form, in r²SCAN": {"form": "The guest is on a site of Al, 0.25 Å from its centre. Empty or shared site: Ru (2.3 Å from the guest). An atom of Ru (3.8 Å from the guest) stands on a site of Al.", "guest's nearest atoms' distances, Å": {"Ru": [2.65, 2.66, 2.69, 2.74, 2.74, 2.74, 2.87], "Al": [2.96, 2.97, 2.97, 3.13, 3.13, 3.15]}, "guest's Bader charge, e": 1.47, "guest's Bader volume, Å³": 12.8, "guest's moment, μB": 0.0, "relaxation volume, Å³": 10.3, "atoms around the guest (x y z from it, Å)": "Ru 1.42 1.72 1.43; Ru 1.42 -1.43 -1.73; Ru -1.73 -1.45 1.45; Ru -1.67 1.65 1.41; Ru -1.67 -1.40 -1.65; Ru 1.40 1.67 -1.67; Ru -1.66 1.66 -1.66; Al 2.95 0.20 -0.19; Al -0.20 -2.95 -0.19; Al -0.20 0.20 2.96; Al -0.16 3.12 -0.14; Al -0.16 0.15 -3.12; Al -3.14 0.16 -0.16"}, "the highest saddle, in r²SCAN": {"on a hop in which": "an atom of Al moves 3.09 Å", "that atom's nearest atoms' distances, Å": {"Ru": [2.33, 2.33, 2.34, 2.34]}, "guest's nearest atoms' distances, Å": {"Ru": [2.68, 2.68, 2.72, 2.73, 2.74, 2.74, 2.74, 2.74], "Al": [3.01, 3.01, 3.05, 3.05, 3.09, 3.24]}, "guest's Bader charge, e": 1.46, "guest's Bader volume, Å³": 12.1, "guest's moment, μB": 0.0, "relaxation volume, Å³": 14.0, "atoms around the guest (x y z from it, Å)": "Ru -1.55 -1.57 1.52; Ru -1.55 1.57 1.52; Ru 1.62 1.75 1.32; Ru 1.63 -1.74 1.32; Ru 1.54 -1.56 -1.65; Ru 1.53 1.56 -1.65; Ru -1.57 -1.54 -1.64; Ru -1.57 1.54 -1.64; Al 3.00 0.00 -0.17; Al -3.01 0.00 -0.07; Al -0.06 -3.04 -0.14; Al -0.06 3.05 -0.14; Al -0.01 0.00 -3.09; Al 1.51 0.00 2.87"}, "path": {"about": "Energies here are r²SCAN's with the quicker settings, over form A, which is the lowest with the final ones. These hops can be repeated without end, and each round advances the guest by 2.11 Å along [0 1 1] on average.", "forms": {"A": {"energy, eV": 0.0, "form": "The guest is on a site of Al, 0.25 Å from its centre. Empty or shared site: Ru (2.3 Å from the guest). An atom of Ru (3.8 Å from the guest) stands on a site of Al."}, "B": {"energy, eV": 1.31, "form": "The guest is on a site of Al, 0.06 Å from its centre. Empty site: Al (4.2 Å from the guest)."}, "C": {"energy, eV": 1.37, "form": "The guest is on a site of Al, 0.19 Å from its centre. Empty site: Al (2.8 Å from the guest)."}}, "hops": [{"from": "A", "to": "B", "in which": "an atom of Ru moves 2.09 Å", "top, eV": 1.53}, {"from": "B", "to": "C", "in which": "an atom of Al moves 3.09 Å", "top, eV": 3.76}, {"from": "C", "to": "C", "in which": "the guest moves 2.61 Å", "top, eV": 2.61}, {"from": "C", "to": "B", "in which": "an atom of Al moves 3.09 Å", "top, eV": 3.76}, {"from": "B", "to": "A", "in which": "an atom of Ru moves 2.09 Å", "top, eV": 1.53}]}, "notes_on_the_results": {"doubts": ["The final run for the lowest pair fell 0.03 eV into another electronic or magnetic state, and the atoms weren't relaxed again.", "A host atom's hop limits the path, and atoms can take wrong sites well under its top. Cycles with two host atoms on wrong sites weren't tried, so the barrier is an upper bound.", "The final run for the lone vacancy fell 0.07 eV into another electronic or magnetic state, and the atoms weren't relaxed again."]}, "run_times": ["r²SCAN relaxation of the perfect supercell, in our DFT code (108 atoms): 33 s on 16 vCPUs (AMD EPYC).", "r²SCAN single points at the full cutoff, on the fine mesh with a search for lower electronic states, and on the coarse mesh, in our DFT code, 2 runs (107 to 108 atoms): 963 to 1,224 s each on 16 vCPUs (AMD EPYC).", "single points in PBEsol, RPBE, optB86b-vdW, in our DFT code, 2 runs (107 to 108 atoms): 70 to 1,050 s each on 8 vCPUs (AMD EPYC).", "relaxations of a reference crystal or molecule in each functional, in our DFT code, 8 runs (1 to 2 atoms): 5 to 14 s each on 8 vCPUs (AMD EPYC).", "a search for forms and paths with the learned potential PET-MAD-S 1.6, which only proposes structures (107 atoms): 679 s on 8 vCPUs (Intel Xeon).", "a stretch of the search for the lowest path, which is many r²SCAN relaxations and elastic bands, in our DFT code, 2 runs (107 atoms): 70 to 108 s each on one H100.", "a search for forms and paths with the learned potential PET-OMat-S 1.0, which only proposes structures (107 atoms): 598 s on 8 vCPUs (AMD EPYC).", "r²SCAN single points at the full cutoff, on the fine mesh with a search for lower electronic states, and on the coarse mesh, in our DFT code, 5 runs (107 to 108 atoms): 43 to 121 s each on one H100.", "single points in PBEsol, RPBE, optB86b-vdW, in our DFT code, 2 runs (107 to 108 atoms): 16 to 91 s each on one H100.", "a search for single sites' forms with the learned potential PET-MAD-S 1.6, which only proposes structures, 2 runs (107 to 108 atoms): 79 to 123 s each on 4 vCPUs (AMD EPYC, Intel Xeon).", "r²SCAN relaxations of one site, in our DFT code, 2 runs (107 to 108 atoms): 54 to 65 s each on 8 vCPUs (AMD EPYC)."]}